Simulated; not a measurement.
{"film": "Cu", "face": "Cu(111)", "precursor": "[CuCl]3", "co_reactants": ["HCOOH"], "about": "A calculated cycle of thermal atomic layer deposition (ALD), in growth on one face of the film itself, so it says nothing of nucleation on another material. Its values are calculated, and use a measurement only where they say so. The precursor and the process may never have been tried, and volatility wasn't calculated. * marks an adsorbed species, (g) a gas and (s) a solid. Formulas show which atoms are joined, and no multiple bonds.", "caveat": "In rev-vdW-DF2's tests of this slab with Cl, CO and an adatom, a finer k-mesh than the energies' moved an energy of adsorption by up to 0.02 eV (1.4%), a wider cell (where the site was the same) by 0.03 eV (2.2%), and more held layers by 0.04 eV (3.0%), where the percentages are of those energies' mean size.", "series": ["Thermal ALD on Cu(111) with HCOOH, in which the metal's precursor changes", "Thermal ALD on Cu(111) from [CuCl]3, in which the co-reactant changes", "Thermal ALD from [CuCl]3 and HCOOH, in which the film or its face changes"], "conditions": "[CuCl]3 at 10 Pa for 2 s, then HCOOH at 100 Pa for 10 s, each followed by 5 s in vacuum. Single CuCl units are in equilibrium with larger molecules, which are taken to land as such units with no barrier.", "method": {"slab": "The slab was cut from the crystal at rev-vdW-DF2's lattice (a = 3.608 Å), and is 6.2 Å thick, with its lowest 50% of atoms held.", "dft": "Plane-wave PAW DFT in our DFT code. Each adsorbed fragment and each step was calculated alone on a slab about 11 to 14 Å wide. Learned potentials proposed poses and paths, and rev-vdW-DF2 gave the structures and the adsorbates' harmonic vibrations. r²SCAN+rVV10, optB88-vdW and RPBE are single points on those. optB88-vdW is close kin to rev-vdW-DF2, so their agreement shows little. RPBE has no dispersion, and can leave a molecule unbound on those structures, which acts as a false barrier to its landing, so its kinetics means little for bulky precursors.", "network": "The steps were listed by rule: the loss of each ligand, the scissions of small fragments, chosen transfers of H and of ligands, and the ways to volatile products. A step outside that list may be faster. A metal complex or silane that any of our cycles doses is taken only in the pose in which it lands, even where a step makes it on the face. Some have a form that is lower by 0.2 to about 2 eV, so such a step can be far too slow. No step here joins C* to C2*, which can matter. ", "rates": "Harmonic transition-state theory, on the adsorbates' own modes less a saddle's lowest, with those under 50 cm⁻¹ raised to that, and ideal gases with their full entropy. There's no tunnelling, and equivalent paths count once. Diffusion and a molecule's landing in its adsorbed state are assumed to have no barrier. An atom joins or leaves a solid, with no barrier, as a bare adatom. On a flat face a lone one usually lies well above the solid, so the last ligand may leave more easily at a real step or island. A metal atom can also do so with one of the face's O, as at a kink, and in a further run with one halogen. Either can give etching, which may or may not be real. Where DFT's layers of a compound film's own elements, or of Al or Zn, gather into islands, atoms also pass straight between those and the solids, which can speed etching as well as growth, though a step's values are a lone adatom's. Other atoms first have to leave theirs.", "simulation": "Our own mean-field rate equations, with 15 sites a nm² and nothing fitted to measurements, ran from the clean face for up to 100 cycles. Residues can go on building up for thousands, so even a growth that isn't marked as still changing may later fall, or stop. By-products never return, one with a metal, Si or B but no C or H leaves no faster than its vapour pressure in that functional allows (where it isn't also a reactant, and the calculated solids and 100 Pa of O2 can make it up; RPBE's is often many powers of ten above the others', and can give false etching), and the face keeps its structure. In a cycle, residues stay on top and block the face, and a solid that their chemical potentials favour is only noted. The precursor was also run by itself, on the steps that all its cycles on this face share, and once more with its metal's carbides, nitrides, oxides and phosphides free to grow and one atomic layer of the film within reach. Any carbon of its own can also become graphite, with no barrier, in a third such run, and in no other. In those three its own O, and its N except on a nitride, are crowded as its other fragments are. No other solid has a surface of its own, so the model can miss the growth of an oxide that ends a real window. The cycles ended sooner only where they repeated exactly, or were very slow to integrate. Any others are marked as still changing if their deposit varied by over 5% plus 0.005 atoms a nm² in the last 30, unless they swing. A swing's mean can depend on the time steps. Bare foreign adatoms that are under 1e-20 a site name no solid, unless the face also holds islands of them, or bare carbon chains.", "crowding": "A fragment's binding weakens as in DFT's layers of it, or of one with the same two or more atoms other than H, and steeply beyond the densest, which a small cell can make too sharp for a large ligand. Any other, and NH3, is raised by the layer's spreading pressure times its van der Waals footprint, and if it's volatile by at most its binding. Any attraction in DFT's layers is left out, unless single atoms gather into islands. A gas with a calculated vapour pressure counts as volatile above 1e-4 Pa, a sharp switch that can itself start or stop the growth. Only this cycle's own layers lend their curves, so another cycle on this face may crowd the same fragment differently. A molecule that may lie on top of the layer takes almost no room, so one that evaporates slowly can pile up past a layer. A metal complex's saddle is raised as its reactants are, and any other by the mean of its two sides. There are no hydrogen bonds between unlike species, so NH3 and H2O are hindered too much. In 5678 of our rev-vdW-DF2 calculations of a fragment or a saddle in a layer of another, made after this rule was chosen, the mean rise was 0.52 eV, and 0.80 eV by this rule, whose mean error was 0.50 eV (77% of the rises' mean size). 40% of those layers were of O, CO, Cl or F, and 75% on pure metals. A full layer can jam, since a step's products need their whole size in it, which can give a false lack of growth. Growth can be very sensitive to those sizes: making one residue 7% smaller cut one cycle's a hundredfold, and giving fragments that differ only in H their own sizes, in place of one, moved some onsets by over 200 K, in several functionals alike. The model also assumes that H crowds only H, that bare metal atoms crowd only each other, that a co-reactant's own O, N, halogen, Si, B, Al or Zn species crowd only each other (but for O beside a halide or oxide precursor), and that all the rest crowd each other. In DFT's layers those groups do crowd each other. The assumption stands in for a real layer's defects and for reactions on top of it, so the groups' amounts can add up to more than a real face holds. One further run has a single group."}, "checks_against_measurements": ["This model missed our pass mark against published processes (70% of each outcome right, and temperatures within 50 K, better than guessing their median and 75% in order). So did an earlier version, whose cases guided its changes. It ran at its own doses, on flat faces, and is fitted to no case, but wasn't built blind to any. Growth counted, self-limited or not, at any temperature that the paper tried, unless one foreign solid stayed favoured. The figures are rev-vdW-DF2's. Its new cases are too few for a pass. Of 6 processes that grew the metal, it grew it in 3, but all of those are just old cases with one more dose. In 6 that grew an oxide or a nitride, it grew no metal, but nothing else either. For 7 precursors, its temperatures of decomposition were a mean 219 K from the published ones (42% of the absolute temperature; +162 K with its sign), or 120 K (23%; +40 K) if their carbon can become graphite, against 85 K for guessing their median. Many of the published ones are only upper bounds, and one is disputed. On the old cases, which are no test of the changes, it grew the metal in 19 of the 24 that did (RPBE in 4, and rev-vdW-DF2 in 2 if every adsorbate crowds every other), and wrongly in 3 of the 11 that didn't. It was off by 78 K (16%; +58 K) in 18 lowest reported temperatures of growth, against 47 K for guessing, and by 267 K (50%; +255 K) in 8 of decomposition, or 126 K (24%; +37 K) with graphite, against 86 K. Temperatures outside 50 to 650 °C count as those ends, and without graphite 9 of the 15 precursors didn't decompose below 650 °C. Most of the processes that grew the metal burn the ligands of Ru, Rh or Ir, and none confirms the model's growth from a chloride, or of a silicide or an aluminide.", "The model also missed our pass mark on published processes for Co, Cu, Ni, Pt, W and four nitrides, with no silicide or aluminide among them. They were listed beforehand, but the model was then changed after runs on closely related cycles, and a few weren't calculated. In rev-vdW-DF2 it grew the metal in 13 of 15 that did (7 if every adsorbate crowds every other, and 4 in RPBE), though two of those were only a Cu precursor's own decomposition. The count stayed at 13 until more of nitrogen's steps were added, which made it 14, but that came after these results had been seen, so the gain is no test. It grew the metal in just 2 of 12 more that had been set aside as poorer tests. It grew a conducting nitride in 2 of 10 that did, and only from 450 °C. Of 28 that gave an oxide, another nitride or nothing, it wrongly grew the conductor in 11 (4 with that crowding), and nothing in 14. With O₂ or O₃ as the only co-reactant, all 12 processes of Co, Cu, Ni and W really gave oxides, but it gave the metal in 7. It was off by a mean 122 K (23% of the absolute temperature; +89 K with its sign) in 11 lowest reported temperatures of growth, most of all on the nitrides, against 79 K for guessing their median. In 11 temperatures of decomposition, many only bounds and none on Cu or Ni, it was off by 264 K (51%; +264 K), or 135 K (26%; +84 K) with graphite, against 66 K. Those figures count as 650 °C the 2 that didn't grow below that, and the 7 that didn't decompose (1 with graphite).", "Against the tabulated enthalpies of 26 whole reactions of 12 precursors (halides, carbonyls and RuO₄), for each molecule of precursor, the mean absolute error was 1.57 eV (47% of the mean size) in rev-vdW-DF2, 1.59 (47%) in r²SCAN+rVV10, 1.94 (57%) in optB88-vdW and 1.76 (52%) in RPBE. Every one was too far uphill in every method, so the methods' spread doesn't show this error. VASP repeated three of them in all but RPBE, and was a further 0.05 to 0.36 eV uphill (2% to 13% of the error). In rev-vdW-DF2, 93 differences between them of over 0.3 eV (5.1 on average) were 15% off, and 95% had the right sign. So rev-vdW-DF2 missed our pass mark (0.5 eV and 15%). For 3 that burn two precursors' ligands, the mean absolute error was 5.53 eV (8.9% of the mean size) in rev-vdW-DF2, 4.46 (7.1%) in r²SCAN+rVV10, 5.67 (9.1%) in optB88-vdW and 4.88 (7.8%) in RPBE. So rev-vdW-DF2 missed our pass mark (the same).", "Against 15 barriers of small molecules on Ru, Rh, Ir and NiAl, derived from measurements (three are those of functionals that match molecular beams, one of them RPBE), the mean absolute error was 0.41 eV (46% of the mean size) in rev-vdW-DF2, 0.50 (55%) in r²SCAN+rVV10, 0.35 (39%) in optB88-vdW and 0.16 (18%) in RPBE. On average rev-vdW-DF2 put the 7 from the gas 0.56 eV (77%) too low, the 5 splittings on the surface 0.29 eV (31%) too low and the 3 recombinations 0.28 eV (22%) too high. In rev-vdW-DF2, 29 differences between them of over 0.2 eV (0.87 on average) were 58% off, and 86% had the right sign. So rev-vdW-DF2 missed our pass mark (0.2 eV and 25%, with differences under 50% off and 85% right in sign). RPBE met it. Trends between faces are barely tested. No measured case had a halogen, a precursor or a large ligand, or was on Mo or a silicide.", "Against 9 binding energies of H, O and small molecules on Ru, Rh and Ir, derived from measurements, the mean absolute error was 0.33 eV (29% of the mean size) in rev-vdW-DF2, 0.49 (43%) in r²SCAN+rVV10, 0.33 (29%) in optB88-vdW and 0.29 (25%) in RPBE. In rev-vdW-DF2, all of them were too strong. RPBE's error is mostly that of NH₃ and two alkanes, which it binds too weakly or not at all. In rev-vdW-DF2, 7 differences between them of over 0.2 eV (0.61 on average) were 25% off, and 100% had the right sign. So rev-vdW-DF2 missed our pass mark (0.2 eV and 25%, with differences under 50% off and 85% right in sign). Trends between faces are barely tested. No measured case had a halogen, a precursor or a large ligand, or was on Mo or a compound."], "this_network": {"fragments": 46, "steps": {"with a saddle": 76, "with an estimated top": 2, "dropped, since a fragment of theirs falls apart by itself": 1}, "layers": 12}, "how_steps_are_given": "Each functional's list is the reaction energy and the barrier (electronic, in eV), and log10 of the rate constant per second at 200, 300 and 400 °C. All are for the bare face, and count from reactants that lie apart, so crowding changes them. A rate is the constant times each reactant's coverage, and a landing's is for one site at its dose's pressure. The bonds and the prefactor are rev-vdW-DF2's, and the prefactor goes with the electronic barrier at 300 °C. The lists of fastest steps rank only scissions, chosen transfers and desorption, and not additions or most other reverse steps, which may be faster.", "cycle": {"simulation": "rev-vdW-DF2's at 300 °C", "outcome": "self-limited growth", "its last cycle's balance for each Cu atom, to two figures, without traces but with side reactions, which an endless supply of gas can make huge": "0.15 [CuCl]3(g) + 0.14 [CuCl]4(g) + 550 HCOOH(g) → Cu(s) + 550 CO2(g) + 550 H2(g) + HCl(g)", "route": "One closed route along that cycle's net flows, for one unit of Cu. Others run beside it, so its net reaction needn't be the balance.", "net": {"reaction": "1/4 [CuCl]4(g) + 1/2 HCOOH(g) → Cu(s) + 1/2 CO2(g) + HCl(g)", "electronic energy, and free energy at 200, 300 and 400 °C with each gas at 1 bar, in eV": {"rev-vdW-DF2": [-0.13, -0.59, -0.67, -0.75], "r²SCAN+rVV10": [-0.19, -0.66, -0.74, -0.82], "optB88-vdW": [-0.08, -0.55, -0.63, -0.71], "RPBE": [0.01, -0.45, -0.53, -0.61]}, "agreement": "The functionals agree on the sign at 300 °C, where they differ by up to 0.21 eV, or 33% of its mean size.", "by_other_methods": {"about": "Enthalpy at 298 K, partly from measurement. The gases and the solid's free atoms are in each method, in Gaussians, with rev-vdW-DF2's vibrations. The atoms condense by their elements' measured enthalpies of sublimation (CRC Handbook, 2000), and a compound forms from its elements in rev-vdW-DF2. It has no spin–orbit coupling, whose lowering of a heavy atom would put deposition further downhill. No rate or simulation uses it. Against the tabulated enthalpies of 12 reductions of gaseous halides and oxides by H₂, the mean absolute error was 0.46 eV (20% of the mean size) in ωB97M-V, 0.55 (23%) in ωB97M(2) and 0.35 (15%) in CCSD(T). So ωB97M-V missed our pass mark (0.5 eV and 15%). On the 26 reactions by which the slabs' methods were checked, the mean absolute error was 0.72 eV (21% of the mean size) in ωB97M-V, 0.85 (25%) in ωB97M(2) and 0.32 (9.4%) in CCSD(T). On the 3 that burn ligands, the mean absolute error was 1.68 eV (2.7% of the mean size) in ωB97M-V, 1.68 (2.7%) in ωB97M(2) and 0.32 (2.1%) in CCSD(T) (on the 1 that gave a value). No scored case had Rh or Ir.", "enthalpy_at_25_°C_eV": {"CCSD(T)": 0.15, "ωB97M-V": -0.01, "ωB97M(2)": 0.15}}}, "doses": [{"dose": "[CuCl]3", "sum": "1/4 [CuCl]4(g) → Cu(s) + Cl*", "steps": [{"step": "[CuCl]4(g) → 4 CuCl*", "times": "1/4", "rev-vdW-DF2": [-1.95, 0.0, 3.5, 3.3, 3.1], "r²SCAN+rVV10": [-2.77, 0.0, 3.6, 3.4, 3.2], "optB88-vdW": [-2.06, 0.0, 3.5, 3.4, 3.1], "RPBE": [0.03, 0.03, -1.7, -1.7, -1.8]}, {"step": "CuCl* → Cu* + Cl*", "rev-vdW-DF2": [0.05, 0.18, 10.5, 10.8, 11.1], "r²SCAN+rVV10": [0.04, 0.18, 10.4, 10.8, 11.0], "optB88-vdW": [0.07, 0.19, 10.4, 10.8, 11.0], "RPBE": [0.14, 0.25, 9.7, 10.2, 10.5], "bonds_at_the_saddle": "Cu–Cl 3.08 Å", "log10_prefactor": 12.4}, {"step": "Cu* → Cu(s)", "reaction_energy_eV": {"rev-vdW-DF2": -0.81, "r²SCAN+rVV10": -0.97, "optB88-vdW": -0.76, "RPBE": -0.7}}]}, {"dose": "HCOOH", "sum": "1/2 HCOOH(g) + Cl* → 1/2 CO2(g) + HCl(g)", "steps": [{"step": "HCOOH(g) → HCOOH*", "times": "1/2", "rev-vdW-DF2": [-0.42, 0.0, 5.1, 5.0, 5.0], "r²SCAN+rVV10": [-0.62, 0.0, 5.1, 5.0, 5.0], "optB88-vdW": [-0.47, 0.0, 5.1, 5.0, 5.0], "RPBE": [0.11, 0.11, 0.5, 0.9, 1.2]}, {"step": "HCOOH* → HCOO* + H*", "times": "1/2", "rev-vdW-DF2": [-0.37, 0.62, 8.1, 9.0, 9.6], "r²SCAN+rVV10": [-0.61, 0.58, 8.5, 9.3, 9.8], "optB88-vdW": [-0.38, 0.63, 8.0, 8.9, 9.5], "RPBE": [-0.16, 0.73, 6.9, 8.0, 8.7], "bonds_at_the_saddle": "O–H 1.53 Å", "log10_prefactor": 14.4}, {"step": "HCOO* → CO2* + H*", "times": "1/2", "rev-vdW-DF2": [0.26, 1.09, 3.5, 5.3, 6.6], "r²SCAN+rVV10": [0.37, 1.17, 2.7, 4.6, 6.0], "optB88-vdW": [0.3, 1.14, 3.0, 4.9, 6.2], "RPBE": [-0.15, 0.97, 4.9, 6.4, 7.6], "bonds_at_the_saddle": "C–H 1.47 Å", "log10_prefactor": 15.0}, {"step": "CO2* → CO2(g)", "times": "1/2", "rev-vdW-DF2": [0.14, 0.14, 12.6, 12.7, 12.8], "r²SCAN+rVV10": [0.21, 0.21, 11.9, 12.1, 12.2], "optB88-vdW": [0.19, 0.19, 12.1, 12.3, 12.4], "RPBE": [-0.08, 0.0, 13.0, 13.1, 13.1], "log10_prefactor": 14.0}, {"step": "Cl* + H* → HCl*", "rev-vdW-DF2": [1.12, 1.33, 0.5, 2.9, 4.6], "r²SCAN+rVV10": [1.51, 1.6, -2.3, 0.6, 2.6], "optB88-vdW": [1.08, 1.33, 0.6, 3.0, 4.6], "RPBE": [0.76, 1.2, 2.0, 4.1, 5.7], "bonds_at_the_saddle": "Cl–H 1.61 Å", "log10_prefactor": 14.7}, {"step": "HCl* → HCl(g)", "rev-vdW-DF2": [0.19, 0.19, 11.7, 11.9, 12.0], "r²SCAN+rVV10": [0.25, 0.25, 11.0, 11.4, 11.6], "optB88-vdW": [0.22, 0.22, 11.3, 11.6, 11.8], "RPBE": [-0.05, 0.0, 13.0, 13.1, 13.1], "log10_prefactor": 13.5}]}]}, "competing_reactions": {"fastest_steps_of_each_reactant_and_ligand": {"CuCl*": [{"step": "CuCl* → Cu* + Cl*", "values": "as above"}, {"step": "CuCl* + H* → Cu* + HCl*", "note": "Its top isn't a converged saddle, but is held where a learned potential's was.", "rev-vdW-DF2": [1.18, 1.18, 1.7, 4.0, 5.6], "r²SCAN+rVV10": [1.54, 1.54, -1.8, 1.1, 3.2], "optB88-vdW": [1.15, 1.16, 2.0, 4.2, 5.8], "RPBE": [0.9, 1.0, 3.7, 5.6, 7.0], "log10_prefactor": 14.4}, {"step": "CuCl* → CuCl(g)", "rev-vdW-DF2": [2.44, 2.44, -9.7, -5.3, -2.2], "r²SCAN+rVV10": [2.93, 2.93, -14.9, -9.6, -5.9], "optB88-vdW": [2.47, 2.47, -9.9, -5.5, -2.4], "RPBE": [1.69, 1.69, -1.7, 1.3, 3.4], "log10_prefactor": 16.2}], "HCOOH*": [{"step": "HCOOH* → HCOOH(g)", "rev-vdW-DF2": [0.42, 0.42, 11.9, 12.5, 12.9], "r²SCAN+rVV10": [0.62, 0.62, 9.8, 10.8, 11.5], "optB88-vdW": [0.47, 0.47, 11.4, 12.1, 12.6], "RPBE": [-0.11, 0.0, 13.0, 13.1, 13.1], "log10_prefactor": 16.2}, {"step": "HCOOH* → HCOO* + H*", "values": "as above"}, {"step": "HCOOH* + Cl* → HCOO* + HCl*", "rev-vdW-DF2": [0.76, 0.76, 6.2, 7.4, 8.3], "r²SCAN+rVV10": [0.89, 0.89, 4.8, 6.3, 7.3], "optB88-vdW": [0.7, 0.7, 7.0, 8.1, 8.8], "RPBE": [0.6, 0.6, 7.4, 8.4, 9.1], "bonds_at_the_saddle": "O–H 3.13 Å, H–Cl 1.30 Å", "log10_prefactor": 14.1}]}, "the_precursor_alone": {"about": "One dose and purge of the precursor on the clean face at 400 °C, in rev-vdW-DF2's simulation.", "gases_given_off_less_taken_up_per_nm2": {"[CuCl]3(g)": -1.6, "[CuCl]4(g)": -0.59, "CuCl(g)": -0.21}, "left_on_each_nm2": {"Cl*": 7.4}, "one_of_its_routes": "[CuCl]3(g) → 3 Cu(s) + 3 Cl*", "steps": [{"step": "[CuCl]3(g) → 3 CuCl*", "rev-vdW-DF2": [-1.77, 0.0, 2.9, 3.3, 3.4], "r²SCAN+rVV10": [-2.42, 0.0, 2.6, 3.0, 3.3], "optB88-vdW": [-1.87, 0.0, 2.8, 3.2, 3.4], "RPBE": [-0.22, 0.0, 2.0, 2.0, 2.0]}, {"step": "CuCl* → Cu* + Cl*", "times": "3", "values": "as above"}, {"step": "Cu* → Cu(s)", "times": "3", "values": "as above"}]}, "by_thermodynamics": {"about": "Each reactant's most favourable overall reaction by itself or with the film, whatever its rate, among the calculated solids and this network's gases, by rev-vdW-DF2's free energy at 300 °C.", "[CuCl]3": {"reaction": "[CuCl]4(g) → 4 CuCl(s)", "electronic energy, and free energy at 200, 300 and 400 °C with each gas at 1 bar, in eV": {"rev-vdW-DF2": [-1.08, -0.29, -0.14, 0.01], "r²SCAN+rVV10": [-1.72, -0.92, -0.77, -0.62], "optB88-vdW": [-1.43, -0.63, -0.48, -0.33], "RPBE": [1.23, 2.03, 2.17, 2.32]}, "agreement": "The functionals disagree on the sign at 300 °C, where they differ by up to 2.94 eV, or 330% of its mean size."}, "HCOOH": {"reaction": "HCOOH(g) → 3/4 CO2(g) + 1/4 CH4(g) + 1/2 H2O(g)", "electronic energy, and free energy at 200, 300 and 400 °C with each gas at 1 bar, in eV": {"rev-vdW-DF2": [-0.48, -0.78, -0.84, -0.9], "r²SCAN+rVV10": [-0.51, -0.81, -0.87, -0.93], "optB88-vdW": [-0.5, -0.8, -0.86, -0.92], "RPBE": [-0.62, -0.92, -0.98, -1.04]}, "agreement": "The functionals agree on the sign at 300 °C, where they differ by up to 0.14 eV, or 16% of its mean size."}}, "decomposition_in_the_gas": {"method": "Single points in Gaussian bases in our DFT code, on PBE0-D3(BJ) structures, for the single steps that a search with the learned potential OrbMol-v2 found likeliest. Saddles have transition-state theory's rates, and bonds that break without one a ceiling, from rejoining at every collision. The rates are for 10 Pa of the vapour in 100 Pa of N2, and are forward ones alone, so less is lost where the products rejoin. Surfaces, chains and routes of several steps aren't counted, and can be far faster. Against 5 measured rates of silanes' and aluminium alkyls' eliminations at high pressure, the rates were off by a mean factor of 18.1 in ωB97M-V, 19.8 in PBE0-D3(BJ) and 86.0 in r²SCAN-D4. As free-energy barriers, in ωB97M-V, 8 differences between them of over 0.2 eV (0.68 on average) were 29% off, and 100% had the right sign. So ωB97M-V missed our pass mark (tenfold, with differences under 50% off and 85% right in sign). No transition metal's rate was checked, nor the slowing at low pressure. These rates aren't in the simulation.", "[CuCl]3": {"fastest_at_400_°C": "CuCl → Cu + Cl", "doubts": ["These are the rates of the route through single CuCl alone, and neither the vapour's rate nor a ceiling on it: at 300 °C it's mostly oligomers, which may decompose far faster by themselves."], "log10 of the calculated channels' forward rate per second at 200, 300 and 400 °C": {"ωB97M-V": [-45.8, -35.2, -27.9], "PBE0-D3(BJ)": [-34.2, -27.0], "r²SCAN-D4": [-48.6, -37.5, -29.8], "ωB97M(2)": [-47.5, -36.6, -29.0]}, "notes_on_the_results": {"doubts": ["The splitting of Cu2Cl2 or Cu3Cl3 or Cu4Cl4 isn't counted as decomposition. In ωB97M-V, under 0.1% of the formula units in 10 Pa are single CuCl at 100 °C, and under 0.1% at 400 °C. The total lacks their reactions with each other, and the oligomers' own channels."]}}, "HCOOH": {"fastest_at_400_°C": "HCOOH → H2O + CO", "log10 of the calculated channels' forward rate per second at 200, 300 and 400 °C": {"ωB97M-V": [-18.4, -13.1, -9.4], "PBE0-D3(BJ)": [-18.0, -12.8, -9.1], "r²SCAN-D4": [-16.7, -11.7, -8.2], "ωB97M(2)": [-18.3, -13.0, -9.3], "CCSD(T)": [-18.4, -13.1, -9.3]}}}}, "simulated_growth": {"about": "Simulated every 25 °C. Growth is the metal's atoms a nm² in the last cycle, and counts from 0.15. It's unlimited, as in chemical vapour deposition, if it's over 30 or if a dose of the precursor by itself still deposits over a quarter as much after 200 to 1,900 s of it, on the shared steps, which lack any traps or routes that this cycle's add. That deposit may then still be changing, by tenfold or more. What one reactant deposits otherwise is named at about that share, and etching is a net loss of the metal. Such rates assume an endless supply of gas. Self-limited growth needn't be saturated, since the cycle may clear the residues that stop a reactant by itself. A window is where growth is self-limited, the metal's share of the deposit is within 9 at.% of the film's, the precursor doesn't go on depositing with its residues, and no foreign solid is named. One is named only if it's favoured at the end of every dose (in unlimited growth, of the precursor's), among the elements and the incomplete set of compounds, nearly all binary, that were calculated. The face also has to hold over one atom a nm² of each of its foreign elements, even if only in whole ligands, so a solid may be favoured within a window too. Of several, the one that gains most for each of its atoms is named, though another may be more stable. All four functionals put every checked deposition from a halide, a carbonyl or RuO4 too far uphill, by about half of its enthalpy's mean size, so a lack of growth, or etching, may be false even where they agree.", "doubt": "For this halide the functionals may err downhill. rev-vdW-DF2's enthalpy of 1/4 [CuCl]4(g) → Cu(s) + 1/2 Cl2(g) at 25 °C is 0.72 eV, 28% under ωB97M-V's 1.00 (which uses the metal's measured sublimation), and optB88-vdW's is near it. So their growth, above all by the precursor alone, may be false or begin too cold. In rev-vdW-DF2 CuCl's dose is over 10,000 times its vapour pressure at 50 °C, so it would probably just condense there. The model doesn't let it, so any growth there may be false.", "rev-vdW-DF2": {"°C": [100, 150, 200, 250, 300, 350, 400], "Cu in a cycle": [0, 0.051, 0.49, 7.2, 7.2, 7.3, 7.4], "Cu from the precursor alone": [0, 0, 0, 0, 0, 0, 0.013], "at_150_°C_where_the_cycles_give_no_growth": {"left_on_each_nm2": {"Cl*": 7.1}, "most_limiting_step": "HCOOH* → HCOO* + H*, in the dose and purge of HCOOH. Its barrier on the bare face is 0.62 eV. Made ten times faster both ways, it raises the growth a few cycles later from 0.051 to 0.18, the most of 9 tried that pile up no residue. Over the last 20 of 200 more cycles the mean growth is 0.18 with that haste, and 0.051 without."}}, "r²SCAN+rVV10": {"°C": [100, 150, 200, 250, 300, 350, 400], "Cu in a cycle": [0, 0.005, 0.058, 0.6, 7.5, 7.5, 7.5], "Cu from the precursor alone": [0, 0, 0, 0, 0, 0, 0], "at_200_°C_where_the_cycles_give_no_growth": {"left_on_each_nm2": {"Cl*": 7.4}, "most_limiting_step": "Cl* + H* → HCl*, in the dose and purge of HCOOH. Its barrier on the bare face is 1.60 eV. Made ten times faster both ways, it raises the growth a few cycles later from 0.058 to 0.41, the most of 10 tried that pile up no residue. Over the last 20 of 200 more cycles the mean growth is 0.41 with that haste, and 0.058 without."}}, "optB88-vdW": {"°C": [100, 150, 200, 250, 300, 350, 400], "Cu in a cycle": [0.022, 0.18, 7.3, 7.4, 7.4, 7.4, 7.6], "Cu from the precursor alone": [0, 0, 0, 0, 0, 0, 0], "at_125_°C_where_the_cycles_give_no_growth": {"left_on_each_nm2": {"Cl*": 7.2}, "most_limiting_step": "HCOOH* + Cl* → HCOO* + HCl*, in the dose and purge of HCOOH. Its barrier on the bare face is 0.70 eV. Made ten times faster both ways, it raises the growth a few cycles later from 0.065 to 5.2, the most of 9 tried that pile up no residue. Over the last 20 of 200 more cycles the mean growth is 5.2 with that haste, and 0.065 without."}}, "RPBE": {"outcomes": {"50 to 650 °C": "no growth of Cu"}, "°C": [100, 150, 200, 250, 300, 350, 400], "Cu in a cycle": [0, 0, 0, 0, 0.016, 0.065, 0.015], "Cu from the precursor alone": [0, 0, 0, -0.013, 0, 0, 0], "at_400_°C_where_the_cycles_give_no_growth": {"left_on_each_nm2": {}}}, "rev-vdW-DF2, if every adsorbate crowds every other": {"50 to 225 °C": "no growth of Cu", "250 to 575 °C": "self-limited growth", "600 to 650 °C": "unlimited growth"}, "rev-vdW-DF2, if a metal atom can join or leave the film with one halogen, as at a kink": {"50 to 150 °C": "no growth of Cu", "175 to 575 °C": "self-limited growth", "600 to 650 °C": "unlimited growth"}}, "one_simulated_cycle": {"about": "Cycle 3 of rev-vdW-DF2's simulation at 300 °C, on each nm². Only the largest amounts are given.", "doses": [{"dose": "[CuCl]3", "gases_given_off_less_taken_up": {"[CuCl]3(g)": -1.1, "[CuCl]4(g)": -0.99}, "left_after_its_purge": {"Cl*": 7.2}}, {"dose": "HCOOH", "gases_given_off_less_taken_up": {"HCOOH(g)": -4000, "CO2(g)": 4000, "H2(g)": 4000, "HCl(g)": 7.2, "CO(g)": 0.013, "H2O(g)": 0.013}, "left_after_its_purge": {}}]}, "simulated_window_up_to_400_°C": {"rev-vdW-DF2": "175 to 400 °C", "r²SCAN+rVV10": "225 to 400 °C", "optB88-vdW": "150 to 400 °C", "RPBE": "none", "agreement": "The functionals disagree on whether there is one.", "rev-vdW-DF2, if every adsorbate crowds every other": "250 to 400 °C", "rev-vdW-DF2, if a metal atom can join or leave the film with one halogen, as at a kink": "175 to 400 °C"}}